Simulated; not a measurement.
{"formula": "Hf4InAl", "space_group": "C2/m", "property": "orbital make-up of the electronic states", "method": {"name": "r²SCAN, with Löwdin's projections of the states", "program": "our DFT code", "known_error": "In our tests on 61 crystals, our DFT code and VASP agreed within 0.05 eV on a centre and 1 point on a share nine times in ten, but another choice of orbitals often changes a share by 10 to 60% of itself, and typically moves a centre by 0.1 eV, or by 0.3 for an early metal's d and 0.7 for a metal's p."}, "notes": ["Our DFT code projects the states on free atoms' orbitals, made orthogonal by Löwdin's method, and our own script averages over energy, so counts and shares are approximate.", "A shell's centre is the mean energy of the middle 80% of its filled states, over all its element's atoms, and its marks are the means around their 10% and 90% points. Its count includes its share of the bonds, so a formally empty shell has one too.", "Energies are from the Fermi level, and states are counted down to −17 eV. A shell may have gaps between its marks, so its centre is a mean and needn't be a level. Weight in a distant band can pull a mark far out, and the centre too.", "Densities of states are of both spins, and are converged to about 5%, except beside narrow peaks and in dips. Those at the Fermi level are averaged over about 0.1 eV, so beside a steep edge they take in its tail.", "The rest of the states lies in shells that aren't named, such as most elements' outer s, or in no orbital, as between the atoms. Most metals' empty p shells aren't projected on, so their neighbours' counts and shares take in part of that weight.", "These states are calculated without spin–orbit coupling, which would split Hf 5d and In 5p."], "values": {"filled_shells": {"Hf 5d": {"electrons_per_atom": 3.1, "centre_eV": -1.53, "lower_mark_eV": -4.3, "upper_mark_eV": -0.3}, "In 5s": {"electrons_per_atom": 1.0, "centre_eV": -6.3, "lower_mark_eV": -8.2, "upper_mark_eV": -3.0}, "In 5p": {"electrons_per_atom": 2.3, "centre_eV": -2.75, "lower_mark_eV": -6.0, "upper_mark_eV": -0.6}, "Al 3p": {"electrons_per_atom": 2.3, "centre_eV": -2.51, "lower_mark_eV": -5.5, "upper_mark_eV": -0.5}}, "states_at_the_fermi_level_per_eV_per_atom": 0.46, "mean_states_per_eV_per_atom_in_ranges_from_the_fermi_level": {"−1.5 to 0 eV": 1.0, "−0.3 to 0 eV": 0.71, "0 to 0.3 eV": 0.49, "0 to 1.5 eV": 0.65}, "shares_at_the_fermi_level_percent": {"Hf 5d": 75, "Al 3p": 9, "In 5p": 7, "In 5s": 1, "the rest": 8}, "states_at_the_fermi_level_per_eV_per_atom_of_its_element": {"Hf 5d": 0.52, "In 5s": 0.02, "In 5p": 0.21, "Al 3p": 0.24}}, "structure": {"cell": {"a": 10.557, "b": 3.222, "c": 7.933, "beta": 112.03}, "sites": [["Hf", "4i", 0.3358, 0, 0.1754], ["Hf", "4i", 0.3387, 0, 0.6622], ["In", "2a", 0, 0, 0], ["Al", "2c", 0, 0, 0.5]], "relaxed_in": "r²SCAN", "starting_structure": "a calculated one from the Alexandria database"}, "ground_state": {"method": "r²SCAN", "program": "our DFT code", "energy_above_hull_meV_per_atom": 51, "magnetic_order": "none"}, "notes_on_the_results": {"notes": ["Within 1.5 eV of the Fermi level the density of states, per eV and atom and averaged over about 0.1 eV, is highest (1.50) at −0.55 eV. It stays above half of that from −1.33 to −0.18 eV. Within 1.5 eV of the Fermi level it is lowest (0.43) at +0.05 eV."]}, "run_times": {"this_property": ["Our DFT code, r²SCAN single point with density of states (6 atoms, 12×12×12 k-mesh, 22×22×22 k-mesh for the density of states): 3.4 min on 16 vCPUs (Intel Xeon)."]}}